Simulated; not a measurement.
{"formula": "FeNi", "space_group": "P4/nmm", "property": "relaxed structure and formation energy", "method": {"name": "r²SCAN", "program": "dft", "known_error": "On magnetic metals in our tests, it missed measured formation enthalpies by 0.08 eV per atom and volumes by 2% on average. Its competing phases and elements may have used any of our builds. Put on one zero, their energies agreed within 0.13 meV per atom in nine of ten, but about one magnetic run in fifty ended in another state."}, "notes": ["A learned potential took the relaxation's first steps, and DFT finished it. No distortion of lower symmetry was looked for, except any that an order of spins or orbitals brings, so the crystal may be unstable against one.", "The hull is built from a list of measured and predicted phases of these elements, in the same method. Most of those were relaxed by a learned potential and then loosely by DFT, which in a few left the potential's cell as it was.", "In our tests the cohesive energies of 22 transition metals missed by 0.4 eV per atom on average, and a compound carries its elements' errors in proportion.", "The states at the Fermi level are averaged over about 0.1 eV.", "The formation energy is relative to ferromagnetic bcc Fe and ferromagnetic fcc Ni.", "r²SCAN puts the magnetic metals Cr, Fe and Co too low in energy beside many of their compounds, so one that has been made can seem unstable, most of all where that element is among its competing phases. In our tests, the formation energies of CoSb, Co₂P, Zr₂Co, HfCo₂, FeGe, FeSi and Cr₃Si lay about 0.1 to 0.2 eV per atom above measured ones, but those of Pt's alloys with Cr or Fe (CrPt₃, FePt, FePt₃ and Fe₃Pt) lay about as far below.", "r²SCAN can give a metal moments that are too large, or that the real one lacks, and can choose the wrong order."], "structure": {"origin_choice": 2, "cell": {"a": 2.48, "c": 7.272}, "sites": [["Fe", "2c", 0.25, 0.25, 0.1341], ["Ni", "2c", 0.25, 0.25, 0.6189]], "relaxed_in": "r²SCAN", "before_relaxation": {"source": "a calculated one from the Alexandria database", "space_group": "P4/nmm", "origin_choice": 2, "cell": {"a": 2.487, "c": 7.298}, "sites": [["Fe", "2c", 0.25, 0.25, 0.1314], ["Ni", "2c", 0.25, 0.25, 0.6225]]}}, "values": {"formation_energy_eV_per_atom": -0.034, "energy_above_hull_meV_per_atom": 71, "cohesive_energy_eV_per_atom": 4.69, "band_gap_eV": 0.0, "states_at_fermi_level_per_eV_per_atom": 0.83, "unenhanced_sommerfeld_coefficient_mJ_per_K2_per_mol_of_atoms": 1.96, "density_g_per_cm3": 8.51, "volume_Å3_per_atom": 11.18, "magnetic_order": "ferromagnetic", "kind_of_order_is_decided_in_this_method": true, "net_moment_μB_per_formula_unit": 3.42, "dimensions_of_bonding": 3, "is_polar": false, "nearest_neighbours_Å": {"Ni–Ni": 2.46, "Fe–Fe": 2.48}, "neighbours": {"Fe": "8 Fe (4 at 2.48 and 4 at 2.62 Å) and 4 Ni at 2.51 Å [cuboctahedron]", "Ni": "8 Ni (4 at 2.46 and 4 at 2.48 Å) and 4 Fe at 2.51 Å [cuboctahedron]"}, "lowest_mixture_of_other_formulas": [{"formula": "FeNi3", "space_group": "Pm-3m", "share_of_atoms": 0.609, "formation_energy_eV_per_atom": -0.13, "structure_is_from": "the Materials Project"}, {"formula": "Fe8Ni", "space_group": "I4/mmm", "share_of_atoms": 0.391, "formation_energy_eV_per_atom": -0.044, "structure_is_from": "Alexandria"}], "energy_above_that_mixture_meV_per_atom": 63}, "measured": ["Measured on FeNi (tetrataenite, P4/mmm): density 8.275 g/cm³ (calculated from cell).", "Measured on FeNi (tetrataenite, P4/mmm): density 8.28 g/cm³.", "Measured on Fe0.5Ni0.5 (alloy, Fm-3m): saturation moment per atom 1.69 μB (experimental value quoted from Swartzendruber et al.).", "Measured on FeNi (alloy, Fm-3m): saturation moment per atom 1.64 μB (magnetic induction).", "Measured on Fe0.5Ni0.5 (alloy, Fm-3m): saturation moment per atom 1.56 μB (single crystal, 300 K, disordered, volume magnetization).", "Measured on FeNi (P4/mmm): volume 11.49 Å³/atom (diffraction)."], "notes_on_the_results": {"notes": ["The crystal lies 71 meV per atom above another structure of this formula, a measured one (COD 9010017) in space group P4/mmm. That structure has a formation energy of −0.105 eV per atom and 11.2 Å³ per atom, and is listed with 2 atoms in its primitive cell. On its own mesh of k-points, that structure's gap is zero in r²SCAN."]}, "run_times": {"relaxation_and_ground_state": ["The learned potential PET-OMat, first guess at the structure, which DFT may not use (4 atoms): 7 s on 4 vCPUs (Intel Xeon).", "r²SCAN single point, 17 runs: from 6 s (4 atoms, 726 k-points, light settings) to 34 s (8 atoms, 400 k-points, spin-polarised, light settings) on 4 vCPUs (Intel Xeon), summing to 4.8 min.", "r²SCAN single point, 4 runs (16 atoms, spin-polarised, light settings): from 7 s (192 k-points) to 21 s (250 k-points) on 16 vCPUs, summing to 60 s.", "r²SCAN relaxation (4 atoms, 864 k-points, spin-polarised, 7 steps): 31 s on 4 vCPUs (Intel Xeon).", "r²SCAN relaxation, 3 runs (spin-polarised): from 10 s (4 atoms, 4,704 k-points, 6 steps) to 39 s (8 atoms, 440 k-points, 11 steps) on 16 vCPUs, summing to 61 s.", "r²SCAN single point with band energies (4 atoms, 4,704 k-points, bands at 403 k-points, spin-polarised): 16 s on 16 vCPUs (Intel Xeon).", "Together these used 58 vCPU-minutes."]}}